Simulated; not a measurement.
{"formula": "Tl2PaCl6", "space_group": "P2_1/c", "property": "Bader charges", "method": {"name": "r²SCAN+rVV10, with Bader's analysis of the density", "program": "our DFT code", "known_error": "In our tests on over 100 crystals, our DFT code's and VASP's mean charges of an element differed by 0.01 e in the median, and by about 0.3 e at most, in perchlorates, where our DFT code's match a calculation with all the electrons."}, "notes": ["A Bader charge is not an oxidation state: in a salt it's usually smaller, and in an alloy it also counts how the atoms share the space.", "Our own script averages the atoms' charges, and gives any maximum of the density on a bond between two like atoms of a non-metal or metalloid to those atoms.", "The values leave out spin–orbit coupling.", "The remaining notes are on the crystal's structure and ground state.", "Few compounds of Pa have been made, so a missing competing phase is likelier than usual.", "A partly filled 5f shell has several states in r²SCAN, and a calculation can end in one that is up to 0.1 eV per atom above the lowest, with another gap and another ranking of the magnetic orders.", "r²SCAN puts the filled 5f levels of protactinium too high and the empty ones too low, so the real gap may be much wider than r²SCAN's, as it was by 1.5 to 2 eV in our tests of three dioxides.", "With spin–orbit coupling a gap in r²SCAN+rVV10 is usually too narrow, so it needn't be nearer the real one than the gap without.", "r²SCAN+rVV10 can choose the wrong magnetic order, or give one to a crystal that really has none."], "caution": "The crystal's structure or ground state is in some doubt; see the notes after the results.", "structure": {"cell": {"a": 7.184, "b": 7.418, "c": 12.395, "beta": 124.42}, "sites": [["Tl", "4e", 0.2699, 0.0623, 0.7531], ["Pa", "2a", 0, 0, 0], ["Cl", "4e", 0.1788, 0.0081, 0.2536], ["Cl", "4e", 0.2355, 0.7058, 0.0351], ["Cl", "4e", 0.3356, 0.2014, 0.0368]], "relaxed_in": "r²SCAN+rVV10", "starting_structure": "a calculated one from the Alexandria database"}, "values": {"mean_charges_e": {"Tl": 0.78, "Pa": 2.47, "Cl": -0.67}, "mean_basin_volumes_Å3": {"Tl": 31.4, "Pa": 19.1, "Cl": 31.7}}, "ground_state": {"method": "r²SCAN+rVV10", "program": "our DFT code", "energy_above_hull_meV_per_atom": 0, "magnetic_order": "antiferromagnetic", "kind_of_order_is_decided_in_this_method": false}, "notes_on_the_results": {"notes": ["The remaining notes are on the crystal's structure and ground state.", "The crystal's relaxation moved far from the starting structure.", "The ground state's moments on protactinium are the spins alone, without the orbital moments that spin–orbit coupling brings. The real moments on protactinium, and their order, may be quite different, or they may vanish.", "The magnetic order is undecided, since the lowest states are too close to rank with confidence. The spins lie 7.2 Å or more apart and hardly couple, so they would be paramagnetic at all but the lowest temperatures.", "The gap depends on the order: in r²SCAN+rVV10 and on the same k-points, another state, with a net moment of 1.0 μB per formula unit, has a gap that is 0.07 eV narrower."]}, "run_times": {"this_property": ["Our DFT code, r²SCAN+rVV10 single point with Bader charges (18 atoms, 72 k-points, spin-polarised): 2.8 min on 16 vCPUs (Intel Xeon)."]}}